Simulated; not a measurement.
{"material": "Ag(111) on W-ended WC(0001) (tungsten carbide structure)", "family": "metal films on conducting carbides and nitrides", "design": {"metal": "Ag(111)", "substrate": "WC(0001):W"}, "interface": "Ag(111) on W-ended WC(0001) (tungsten carbide structure)", "metal_structure": "fcc", "model": "A clean film on a clean face, at 0 K. It is strained to a common cell with at least six of its atoms to a layer, and never to a smaller one or a multiple of that, even where the two lattices match, so it usually meets the face at many different sites. The work of adhesion is the work to part them, or twice the metal's surface energy if that is less. The contact angle follows from it by the Young–Dupré equation.", "method": "r²SCAN+rVV10 with PAW at 450 eV, in the DFT code. The learned potential PET-MAD searched for the face's reconstruction and the film's placing, and DFT relaxed the lowest that it found, with the ceramic's lower half held and the film's outer layers rigid. There is no dipole correction. Each material's crystal and surface energy, and an insulator's band edges, were calculated once beforehand, and aren't among this design's timed runs.", "check_against_measurements": {"summary": "The work of adhesion was compared with published wetting, mostly read at second hand (Samsonov 1980, Xiao 1996, Nicholas 1998, Frage 2002, and others). Nearly all is of liquid drops, whose works were divided by 0.78, the median ratio of the liquids' measured tensions to the calculated surface energies. Only six pairs on these crystals were scored, too few for a verdict. Changes between Ag, Cu, Co and Ni on TiN were 0.89 J/m² off, against 1.68 for predicting none. The one change of substrate was 2.7 J/m² off, against a single doubtful angle for Co on ZrN, so the least change is supported only for a change of metal. On TiN and TiC, Ag, Cu, Co and Sn came out 0.5 to 1.2 J/m² too high. Pairs that reacted in the laboratory or were disputed were left out, though some are allowed here, such as Co on TiC. The angle was not scored, and the height is unchecked. Those six are all on the rock salt structure. Two that were found later, Cu on Mo₂C and Ag on Ti₂SnC, were missed by 0.1 and 0.2 J/m². The second was calculated to wet fully, so its value is just twice silver's surface energy. The other structures are unchecked, as are films of Sb, Bi and compounds.", "properties": {"work of adhesion": {"bar": "missed, with an error in a change of 1.30 J/m² where at most 0.45 was allowed, on 4 independent changes where 8 were needed", "least_change_taken_as_resolved": "1.5 J/m²"}}}, "work_of_adhesion_J_per_m2": 2.48, "work_to_part_J_per_m2": 2.89, "work_to_part_before_sides_relax_J_per_m2": 2.96, "work_to_part_by_PET_MAD_J_per_m2": 2.64, "contact_angle_degrees": 0, "metal_surface_energy_J_per_m2": 1.24, "ceramic_surface_energy_mean_of_both_faces_J_per_m2": 5.39, "first_layer_above_highest_ceramic_atom_angstrom": 2.5, "first_layer_to_nearest_ceramic_atom": {"Ag–W": {"least_angstrom": 2.71, "mean_angstrom": 2.78}, "Ag–C": {"least_angstrom": 3.83, "mean_angstrom": 4.01}}, "area_angstrom2": 51.2, "film_principal_strains": [0.0087, 0.0087], "angle_as_laid_between_film_shortest_in_plane_bond_and_face_shortest_repeat_degrees": 21.8, "k_mesh": [4, 4, 1], "structure_relaxed_by_PET_MAD": {"cell_angstrom": [[-7.267, 2.517, 0.0], [-5.813, -5.035, 0.0], [0.0, 0.0, 27.436]], "elements": ["W", "W", "W", "W", "W", "W", "W", "C", "C", "C", "C", "C", "C", "C", "W", "W", "W", "W", "W", "W", "W", "C", "C", "C", "C", "C", "C", "C", "W", "W", "W", "W", "W", "W", "W", "C", "C", "C", "C", "C", "C", "C", "Ag", "Ag", "Ag", "Ag", "Ag", "Ag", "Ag", "Ag", "Ag", "Ag", "Ag", "Ag", "Ag", "Ag", "Ag", "Ag", "Ag", "Ag", "Ag", "Ag", "Ag", "Ag", "Ag", "Ag", "Ag", "Ag", "Ag", "Ag"], "positions_angstrom": [[-10.206, -2.536, 12.294], [-8.732, -0.044, 12.286], [-7.268, -2.513, 12.286], [-5.807, 0.033, 12.292], [-4.385, -2.482, 12.285], [-2.857, -0.002, 12.287], [-5.79, -5.051, 12.294], [-4.349, 0.835, 10.904], [-8.727, -1.694, 10.898], [-7.254, -4.191, 10.898], [-5.825, -1.667, 10.898], [-11.631, -1.669, 10.904], [-2.906, -1.68, 10.906], [-7.274, 0.832, 10.904], [-10.174, -2.518, 9.472], [-8.722, -0.002, 9.472], [-7.267, -2.517, 9.47], [-5.814, 0.001, 9.472], [-4.362, -2.515, 9.472], [-2.904, -0.0, 9.472], [-0.0, 0.0, 9.472], [-4.36, 0.839, 8.089], [-8.72, -1.678, 8.089], [-7.267, -4.196, 8.089], [-5.813, -1.678, 8.089], [-11.627, -1.678, 8.089], [-2.907, -1.678, 8.089], [-7.267, 0.839, 8.089], [-10.177, -2.516, 6.59], [-8.723, 0.001, 6.59], [-7.27, -2.516, 6.59], [-5.817, 0.001, 6.59], [-4.363, -2.516, 6.59], [-2.91, 0.001, 6.59], [-0.003, 0.001, 6.59], [-4.367, 0.84, 5.5], [-8.727, -1.677, 5.5], [-7.273, -4.195, 5.5], [-5.82, -1.677, 5.5], [-11.633, -1.677, 5.5], [-2.913, -1.677, 5.5], [-7.273, 0.84, 5.5], [-13.989, -1.481, 14.782], [-8.918, -2.195, 14.786], [-11.158, -0.512, 14.908], [-6.283, -1.204, 14.794], [-14.374, -4.244, 14.885], [-9.524, -5.135, 14.884], [-11.678, -3.308, 14.818], [-13.341, -3.038, 17.225], [-8.364, -3.778, 17.18], [-10.627, -2.005, 17.233], [-12.933, -0.19, 17.189], [-7.944, -0.9, 17.182], [-16.046, -4.136, 17.231], [-11.086, -4.867, 17.227], [-12.728, -4.621, 19.583], [-15.012, -2.822, 19.583], [-10.029, -3.542, 19.583], [-12.313, -1.744, 19.583], [-7.33, -2.463, 19.583], [-9.614, -0.665, 19.583], [-4.631, -1.384, 19.583], [-13.974, -1.504, 21.936], [-8.991, -2.223, 21.936], [-11.275, -0.425, 21.936], [-6.292, -1.144, 21.936], [-14.389, -4.381, 21.936], [-9.406, -5.1, 21.936], [-11.69, -3.302, 21.936]]}, "structure_relaxed_by_DFT": {"cell_angstrom": [[-7.267, 2.517, 0.0], [-5.813, -5.035, 0.0], [0.0, 0.0, 27.436]], "elements": ["W", "W", "W", "W", "W", "W", "W", "C", "C", "C", "C", "C", "C", "C", "W", "W", "W", "W", "W", "W", "W", "C", "C", "C", "C", "C", "C", "C", "W", "W", "W", "W", "W", "W", "W", "C", "C", "C", "C", "C", "C", "C", "Ag", "Ag", "Ag", "Ag", "Ag", "Ag", "Ag", "Ag", "Ag", "Ag", "Ag", "Ag", "Ag", "Ag", "Ag", "Ag", "Ag", "Ag", "Ag", "Ag", "Ag", "Ag", "Ag", "Ag", "Ag", "Ag", "Ag", "Ag"], "positions_angstrom": [[-10.212, -2.532, 12.272], [-8.739, -0.04, 12.262], [-7.271, -2.512, 12.265], [-5.806, 0.035, 12.272], [-4.382, -2.478, 12.262], [-2.86, -0.008, 12.263], [-5.796, -5.057, 12.271], [-4.345, 0.834, 10.912], [-8.729, -1.694, 10.907], [-7.256, -4.191, 10.907], [-5.825, -1.667, 10.908], [-11.634, -1.663, 10.912], [-2.907, -1.681, 10.91], [-7.278, 0.828, 10.912], [-10.176, -2.518, 9.465], [-8.722, -0.004, 9.463], [-7.268, -2.517, 9.464], [-5.814, 0.001, 9.465], [-4.363, -2.515, 9.463], [-2.905, 0.0, 9.463], [-0.001, -0.0, 9.465], [-4.36, 0.839, 8.089], [-8.72, -1.678, 8.089], [-7.267, -4.196, 8.089], [-5.813, -1.678, 8.089], [-11.627, -1.678, 8.089], [-2.907, -1.678, 8.089], [-7.267, 0.839, 8.089], [-10.177, -2.516, 6.59], [-8.723, 0.001, 6.59], [-7.27, -2.516, 6.59], [-5.817, 0.001, 6.59], [-4.363, -2.516, 6.59], [-2.91, 0.001, 6.59], [-0.003, 0.001, 6.59], [-4.367, 0.84, 5.5], [-8.727, -1.677, 5.5], [-7.273, -4.195, 5.5], [-5.82, -1.677, 5.5], [-11.633, -1.677, 5.5], [-2.913, -1.677, 5.5], [-7.273, 0.84, 5.5], [-14.06, -1.518, 14.703], [-8.906, -2.144, 14.705], [-11.179, -0.535, 14.865], [-6.237, -1.261, 14.718], [-14.373, -4.268, 14.848], [-9.53, -5.124, 14.838], [-11.69, -3.321, 14.748], [-13.332, -3.035, 17.128], [-8.364, -3.786, 17.082], [-10.617, -2.033, 17.131], [-12.935, -0.204, 17.094], [-7.942, -0.91, 17.088], [-16.049, -4.146, 17.146], [-11.103, -4.879, 17.128], [-12.727, -4.61, 19.433], [-15.011, -2.812, 19.433], [-10.028, -3.531, 19.433], [-12.312, -1.733, 19.433], [-7.329, -2.452, 19.433], [-9.613, -0.654, 19.433], [-4.63, -1.373, 19.433], [-13.973, -1.493, 21.786], [-8.99, -2.212, 21.786], [-11.274, -0.414, 21.786], [-6.291, -1.134, 21.786], [-14.388, -4.37, 21.786], [-9.405, -5.089, 21.786], [-11.689, -3.291, 21.786]]}, "work_of_adhesion_is_capped": "The calculated work to part is larger than the metal's own work of cohesion, so the work of adhesion is the latter. The work to part is the interface's, and a margin of under about 0.1 J/m² doesn't settle which would break first.", "run_times": ["search of a film's placings with PET-MAD (70 atoms): 56 s on 16 vCPUs (AMD EPYC).", "r²SCAN+rVV10 relaxation of a slab, 5 runs (28 to 70 atoms): 27 to 183 s each on 16 vCPUs (AMD EPYC)."]}